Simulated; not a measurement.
{"formula": "TlCrGeS3", "space_group": "P2_1/m", "property": "relaxed structure and formation energy", "method": {"name": "r²SCAN", "program": "our DFT code", "known_error": "On compounds other than oxides and halides in our tests, it missed measured formation enthalpies by 0.06 eV per atom and volumes by 1.6% on average. Its competing phases and elements may have used any of our builds. Put on one zero, their energies agreed within 0.13 meV per atom in nine of ten, but about one magnetic run in fifty ended in another state."}, "notes": ["A learned potential took the relaxation's first steps, and DFT finished it. No distortion of lower symmetry was looked for, except any that an order of spins or orbitals brings, so the crystal may be unstable against one.", "The values with spin–orbit coupling rest on a further run, with no atom moved and the spins started along c. All the others leave it out. In our tests on six compounds, our DFT code and VASP differed by 0.01 eV per atom on average in the coupling's effect on the formation energy.", "The hull is built from a list of measured and predicted phases of these elements, in the same method. Most of those were relaxed by a learned potential and then loosely by DFT, which in a few left the potential's cell as it was.", "In our tests the cohesive energies of 22 transition metals missed by 0.4 eV per atom on average, and a compound carries its elements' errors in proportion.", "Without spin–orbit coupling, which lowers free atoms of Tl, Pb, Bi and Po, the cohesive energy is too high.", "A label such as S1 counts that element's sites, in the structure's order.", "Our list of phases has no other structure of this formula, so none was compared.", "With spin–orbit coupling a gap in r²SCAN is usually too narrow, so it needn't be nearer the real one than the gap without.", "r²SCAN can choose the wrong magnetic order, or give one to a crystal that really has none."], "caution": "Some of these results are doubtful; see the notes after them.", "values": {"formation_energy_eV_per_atom": -0.673, "energy_above_hull_meV_per_atom": 29, "cohesive_energy_eV_per_atom": 3.73, "band_gap_eV": 0.34, "gap_is_direct": false, "least_direct_gap_eV": 0.7, "density_g_per_cm3": 5.17, "volume_Å3_per_atom": 22.76, "magnetic_order": "ferromagnetic", "kind_of_order_is_decided_in_this_method": true, "net_moment_μB_per_formula_unit": 3.0, "formation_energy_with_spin_orbit_eV_per_atom": -0.648, "band_gap_with_spin_orbit_eV": 0.23, "dimensions_of_bonding": 3, "is_polar": false, "nearest_neighbours_Å": {"Ge–S": 2.32, "Cr–S": 2.38, "Tl–S": 3.1}, "neighbours": {"Tl": "5 S (2 at 3.10, 1 at 3.18 and 2 at 3.42 Å), 1 Ge at 3.34 Å and 2 Tl at 3.60 Å [2 more S at 3.73 Å]", "Cr": "6 S at 2.38 to 2.46 Å [CrS₆ octahedron, angles 85 to 95°]", "Ge": "3 S (1 at 2.32 and 2 at 2.42 Å), 2 Ge at 2.86 Å and 1 Tl at 3.34 Å", "S1": "1 Ge at 2.32 Å, 2 Cr at 2.45 Å and 2 Tl at 3.42 Å", "S2": "3 Cr (1 at 2.38 and 2 at 2.44 Å) and 2 Tl at 3.10 Å", "S3": "2 Ge at 2.42 Å, 1 Cr at 2.46 Å and 1 Tl at 3.18 Å"}, "shortest_distances_of_other_pairs_Å": {"Cr–Ge": 3.38, "Cr–Cr": 3.53, "Tl–Cr": 3.7}, "lowest_mixture_of_other_formulas": [{"formula": "TlCr3S5", "space_group": "C2/m", "share_of_atoms": 0.5, "formation_energy_eV_per_atom": -0.988, "structure_is_from": "the Materials Project"}, {"formula": "Tl2Ge2S5", "space_group": "C2/c", "share_of_atoms": 0.25, "formation_energy_eV_per_atom": -0.495, "structure_is_from": "the Materials Project"}, {"formula": "Tl2GeS3", "space_group": "P-1", "share_of_atoms": 0.167, "formation_energy_eV_per_atom": -0.507, "structure_is_from": "the Materials Project"}, {"formula": "Ge", "share_of_atoms": 0.083}], "energy_above_that_mixture_meV_per_atom": 29}, "structure": {"cell": {"a": 8.031, "b": 3.601, "c": 10.035, "beta": 109.81}, "sites": [["Tl", "2e", 0.2247, 0.25, 0.2531], ["Cr", "2e", 0.627, 0.25, 0.1518], ["Ge", "2e", 0.1444, 0.25, 0.5586], ["S", "2e", 0.1523, 0.25, 0.7918], ["S", "2e", 0.5902, 0.25, 0.9059], ["S", "2e", 0.6436, 0.25, 0.4012]], "relaxed_in": "r²SCAN", "before_relaxation": {"source": "a calculated one from the Open Quantum Materials Database", "space_group": "P2_1/m", "cell": {"a": 8.085, "b": 3.612, "c": 10.006, "beta": 109.16}, "sites": [["Tl", "2e", 0.2327, 0.25, 0.2605], ["Cr", "2e", 0.6296, 0.25, 0.1502], ["Ge", "2e", 0.1422, 0.25, 0.5622], ["S", "2e", 0.1522, 0.25, 0.7983], ["S", "2e", 0.5834, 0.25, 0.9034], ["S", "2e", 0.6461, 0.25, 0.3998]]}}, "notes_on_the_results": {"notes": ["Through its 5 S, Tl shares a face with 1 Cr, edges with 2 Tl and 1 Cr, and corners with 6 Cr and 4 Ge. Through its 6 S, Cr shares a face with 1 Tl, edges with 1 Tl, 4 Cr and 2 Ge, and corners with 6 Tl. Through its 3 S, Ge shares edges with 2 Cr, and corners with 4 Tl and 2 Ge (Ge–S–Ge 96°).", "The formation energy is relative to hcp Tl, antiferromagnetic bcc Cr, diamond Ge and orthorhombic S₈.", "The band gap is indirect, from a point near k = (0.49, 0.12, 0.01) to a point near k = (0.23, 0.46, 0.01). Both edges of the gap belong to the majority spin. The least direct gap within one spin lies at a point near k = (0.47, 0.13, −0.03). Here k is in the reciprocal axes of the conventional cell.", "Without a U, the gap in r²SCAN of a compound with moments on an open d shell can be several times too narrow."]}, "run_times": {"relaxation_and_ground_state": ["The learned potential PET-OMat, first guess at the structure, which DFT may not use (12 atoms): 14 s on 4 vCPUs (AMD EPYC).", "Our DFT code, r²SCAN single point, 7 runs (12 atoms): from 12 s (48 k-points, light settings) to 47 s (48 k-points, spin-polarised, light settings) on 4 vCPUs (Intel Xeon), summing to 3.5 min.", "Our DFT code, r²SCAN single point, 9 runs (spin-polarised): from 6 s (24 atoms, 24 k-points, light settings) to 51 s (12 atoms, 144 k-points) on 16 vCPUs (Intel Xeon), summing to 2.5 min.", "Our DFT code, r²SCAN relaxation, 3 runs (spin-polarised): from 18 s (12 atoms, 144 k-points, 2 steps) to 33 s (24 atoms, 72 k-points, 2 steps) on 16 vCPUs (Intel Xeon), summing to 74 s.", "Our DFT code, r²SCAN single point with band energies, 6 runs (12 atoms, spin-polarised): from 6 s (48 k-points, bands at 23 k-points) to 28 s (144 k-points, bands at 143 k-points) on 16 vCPUs, summing to 2.2 min.", "Our DFT code, r²SCAN+SOC single point with band energies, 2 runs (12 atoms, 48 k-points): 24 s (bands at 23 k-points) and 32 s (with a search for the band edges over many further k-points) on 16 vCPUs (Intel Xeon).", "Together these used 2.1 vCPU-hours."]}}